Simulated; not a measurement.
{"formula": "FePa6Cl15", "space_group": "I4/mmm", "property": "refractive index and optical absorption", "method": {"name": "r²SCAN+U+rVV10 by independent particles, moved to HSE06's gap, without excitons, local fields, phonons or spin–orbit coupling", "program": "dft", "known_error": "We have no test on magnets, and in our tests on 54 other crystals with direct gaps over 1.2 eV, it missed the refractive index measured below the gap by 3% on average."}, "notes": ["Spin–orbit coupling, which is left out, splits a partly filled f shell, and may change the gap and this spectrum markedly.", "The onsets share the error of HSE06's gap. We have no test on such magnets, and in our tests on four magnetic dioxides of actinides HSE06 missed the measured gap by 0.3 eV on average.", "The remaining notes are on the crystal's structure and ground state.", "Few compounds of Pa have been made, so a missing competing phase is likelier than usual.", "A partly filled 5f shell has several states in r²SCAN, and a calculation can end in one that is up to 0.1 eV per atom above the lowest, with another gap and another ranking of the magnetic orders. An order of the 5f electrons can distort a crystal far more here than it really does: in our tests it strained a cubic one by 3.5%.", "r²SCAN puts the filled 5f levels of protactinium too high and the empty ones too low, so the real gap may be much wider than r²SCAN's, as it was by 1.5 to 2 eV in our tests of three dioxides.", "With spin–orbit coupling a gap in r²SCAN+U+rVV10 is usually too narrow, so it needn't be nearer the real one than the gap without.", "r²SCAN+U+rVV10 can choose the wrong magnetic order, or give one to a crystal that really has none."], "caution": "Some of these results are doubtful; see the notes after them.", "values": {"refractive_index_at_long_wavelengths": 2.44, "electronic_permittivity": 5.97, "refractive_index_at_589_nm": 2.17, "refractive_index_at_589_nm_by_polarisation": {"across c": 2.06, "along c": 2.46}, "birefringence_at_long_wavelengths": 0.082, "birefringence_at_589_nm": 0.407, "abbe_number": null, "onset_of_direct_absorption_at_1_per_μm_eV": 1.19, "onset_above_band_gap_eV": 0.2, "onset_of_direct_absorption_at_10_per_μm_eV": 1.33, "direct_absorption_at_589_nm_per_μm": 15, "efficiency_of_an_ideal_solar_cell_0.5_μm_thick_by_direct_absorption_percent": 25.3}, "structure": {"cell": {"a": 11.111, "c": 10.519}, "sites": [["Fe", "2a", 0, 0, 0], ["Pa", "4e", 0, 0, 0.237], ["Pa", "8i", 0.2502, 0, 0], ["Cl", "2b", 0, 0, 0.5], ["Cl", "4c", 0, 0.5, 0], ["Cl", "8h", 0.2476, 0.2476, 0], ["Cl", "16n", 0, 0.2487, 0.2583]], "relaxed_in": "r²SCAN+U+rVV10 (U = 2.5 eV on Fe)", "starting_structure": "a calculated one from the Alexandria database"}, "ground_state": {"method": "r²SCAN+U+rVV10", "program": "dft", "energy_above_hull_meV_per_atom": 131, "magnetic_order": "antiferromagnetic"}, "notes_on_the_results": {"notes": ["Every transition is moved up by 0.55 eV, which makes the least direct gap 1.19 eV, as in HSE06. The band gap in HSE06 is 0.99 eV, and without phonons nothing is absorbed between the two.", "The transition across r²SCAN+U+rVV10's least direct gap is weak: its Kane energy 2|p|²/m is 0.01 eV, as a mean over polarisations (0.02 across c and 0.00 along c). That is summed over the 3 transitions within about 0.03 eV of the lowest. The first transition at that point whose mean Kane energy is 1 eV or more lies 1.66 eV higher.", "Some polarisation reaches 1 per μm at 1.19 eV, and at 1.29 eV all of them do, a spread of 0.10 eV. By axis, it is first reached at 1.19 eV across c and 1.29 eV along c. In between, the strongest absorption falls back to 1.6 per μm, at 1.26 eV.", "Up to 8 eV, the mean ε₂, smoothed by 0.1 eV, has 8 peaks, of which the lowest in energy and the most prominent are 5.5 at 1.5 eV, 2.2 at 3.4 eV, 2.4 at 4.7 eV and 5.2 at 6.2 eV.", "Light of 589 nm lies above the direct gap, so the index there is the real part of a complex one, which we haven't tested and which can change fast with the wavelength. The mean index doesn't rise from 656 nm to 486, where it is 2.01 and 1.91, so it has no Abbe number.", "Sunlight (AM1.5G) offers 48.7 mA/cm² above the band gap of 0.99 eV, of which a film 500 nm thick on a mirror, with no reflection at its front, absorbs 39.4 by direct transitions. With only the radiative loss of a perfect absorber with that gap, a film's efficiency would be 25.3%.", "In a magnet one shift for all transitions is crude, and those within an ion's own shell, which colour many such crystals, are missing. With Pa, spin–orbit coupling could lower the edge by anything from almost nothing to about 1.2 eV, and no value from this spectrum is corrected for that. If p, d or f levels of Pa form a band edge, spin–orbit coupling mixes them, which can brighten a weak or forbidden transition, though not one that parity forbids, and can shrink the spread between polarisations. r²SCAN+U+rVV10 misplaces the f levels of Pa, so the transitions from or to them are unreliable.", "The order of its spins splits polarisations that the given structure makes alike, so the spread of the onsets is unsure, and the birefringence may owe something to that order.", "The remaining notes are on the crystal's structure and ground state.", "The crystal's relaxation began in space group Im-3m with 22 atoms in the primitive cell, and didn't keep that symmetry.", "The lowest calculated mixture of competing phases rests on the fitted energy of Fe, with which that metal's compounds are usually off by 0.1 eV for each of its atoms, and seldom by over 0.3. Alloys and other metal-rich compounds of Fe are left out in r²SCAN+U+rVV10, and one of them might lower the mixture.", "The ground state's moments on protactinium are the spins alone, without the orbital moments that spin–orbit coupling brings. The real moments on protactinium, and their order, may be quite different, or they may vanish.", "The ground state's band edges weren't searched for again with spin–orbit coupling, so its gap with that may be too wide."]}, "run_times": {"this_property": ["HSE06 single point with band energies, 2 runs (44 atoms, 4 k-points, bands at 5 k-points, spin-polarised): 33 min to 5.2 h each on 32 vCPUs.", "PBEsol+U single point, 4 runs (44 atoms, 3 k-points, spin-polarised): 63 to 87 s each on 4 vCPUs (AMD EPYC), summing to 4.8 min.", "PBEsol+U search for the lowest filling of the orbitals (44 atoms, 3 k-points, spin-polarised, light settings): 10 min on 16 vCPUs (AMD EPYC).", "r²SCAN+U+rVV10 single point with independent-particle optics (44 atoms, 32 k-points, 381 empty bands, k·p interpolation between the k-points, spin-polarised): 66 min on 32 vCPUs (AMD EPYC).", "r²SCAN+U+rVV10 single point with independent-particle optics (44 atoms, 32 k-points, 1 k-point for the optics, 222 empty bands, spin-polarised): 48 min on 16 vCPUs (Intel Xeon).", "Together these used 233 vCPU-hours."]}}